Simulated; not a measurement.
{"material": "amorphous Al₀.₅Ho₀.₅O₀.₉₁N₀.₃₉ on GaN", "family": "amorphous insulators on GaN and silicon carbide", "design": {"channel": "GaN", "host": "Al", "guest": "Ho", "share": 0.5, "nitrogen": 0.3}, "what": "one periodic stack of amorphous Al₀.₅Ho₀.₅O₀.₉₁N₀.₃₉ and GaN(0001), with two interfaces", "formula": "Al25Ga120Ho25H18N142O51", "method": "Quenched from the melt with the learned potential PET-MAD, and partly relaxed in r²SCAN (our DFT code) with the channel's inner planes held. The barriers use this stack's line-up, HSE06 edges for the channel, and dielectric-dependent PBE0 edges for the vibrating glass. The channel is two mirrored halves, whose backs are capped with hydrogen and face each other across a gap.", "check_against_measurements": {"summary": "Barriers for holes were compared with 18 photoemission values from three groups, mostly of simple oxides on GaN. A change of insulator within one group's values was 0.63 eV off, against 1.03 eV for predicting no change, but among the metal oxides alone it was hardly better than predicting no change. Barriers for electrons failed the same check (1.6 eV off, no better than no change), and oxynitrides, the interface's own dipole and the other properties are unchecked.", "properties": {"barrier for holes": {"bar": "missed, with an error in a change of 0.63 eV, where 0.5 was allowed and predicting no change gives 1.03", "least_change_taken_as_resolved": "0.65 eV"}}, "failed": {"barrier for electrons": "an error in a change of 1.63 eV, against a bar of 0.50 and 1.60 for predicting no change"}}, "known_limit": "Against 12 measured cases on GaN and SiC, ten of this method's conduction edges were within about 0.8 eV, as often high as low. MgO's was about 3 eV too low, and that of an oxide of Al and Ti 1.5 eV too high. So a change in the barrier for electrons between insulators was no better than predicting none. Where our DFT code holds a lanthanide's 4f shell in the core, it uses pslibrary's PAW files with an added f projector. That projector was set by agreement with VASP, so a repeat in VASP isn't wholly independent.", "caveats": ["The learned potential treated Ho as Y. DFT has Ho with its 4f shell in the core, so the edges leave out any 4f levels.", "By our own rule, a cell is partly crystallised if its cations' strongest Bragg peak is over half a perfect crystal's. Glassy ones have 0.15 to 0.4 of it, and some lie between.", "The hybrid's gaps of these glasses can miss those of real films by about 2 eV either way. Silica's is 9.9 eV against a measured 8.9 (Afanas'ev and Stesmans, 2000), and MgO's barriers on GaN are 2.3 eV for holes and 0.1 for electrons, against a measured 1.2 and 2.8 (Supardan and colleagues, 2019)."], "against_photoemission": "This very pair wasn't compared. In the check's Al₂O₃ on GaN, the insulator's conduction edge over the channel's valence edge is 0.13 eV above the median of 3 series of measurements (whose values span 0.8 eV), and the barrier for holes is within 0.1 eV of the median of 2 series of measurements (whose values span 0.8 eV). In the check's Al₀.₆₄Ti₀.₃₆O₁.₆₈ on GaN, the insulator's conduction edge over the channel's valence edge is 1.55 eV above one group's measured value, and the barrier for holes is 0.66 eV above one group's measured value. Nitrogen moves the valence edge, and this design may miss by another amount.", "quench_ps": 13.8, "partly_crystallised": false, "strongest_bragg_peak_of_the_cations": 0.204, "barriers_ev": {"electrons": 1.681, "holes": -0.388}, "r2scan_gap_at_one_k_point_ev": 0.913, "largest_force_left_ev_angstrom": 0.107, "structure_from_learned_potential": {"lattice_angstrom": [[9.567, 5.524, 0.0], [-9.567, 5.524, 0.0], [0.0, 0.0, 47.049]], "sites_fractional": [["Ga", 0.9996, 0.4998, 0.5963], ["Ga", 0.1999, 0.8449, 0.5983], ["Ga", 0.9925, 0.9951, 0.599], ["Ga", 0.1661, 0.3305, 0.597], ["Ga", 0.3353, 0.6593, 0.5981], ["Ga", 0.3315, 0.1693, 0.5968], ["Ga", 0.508, 0.4997, 0.5957], ["Ga", 0.6585, 0.8367, 0.598], ["Ga", 0.4861, 0.9969, 0.5947], ["Ga", 0.6631, 0.3278, 0.5955], ["Ga", 0.8348, 0.6687, 0.5904], ["Ga", 0.8294, 0.1652, 0.594], ["N", 0.1687, 0.6647, 0.5843], ["N", 0.3309, 0.0123, 0.579], ["N", 0.1589, 0.162, 0.5844], ["N", 0.3352, 0.4943, 0.5832], ["N", 0.493, 0.8287, 0.5819], ["N", 0.499, 0.3313, 0.582], ["N", 0.6703, 0.6749, 0.5824], ["N", 0.8304, 0.9972, 0.5829], ["N", 0.6606, 0.1583, 0.5815], ["N", 0.835, 0.5013, 0.5823], ["N", 0.0112, 0.8347, 0.5869], ["N", 0.0006, 0.3341, 0.583], ["Ga", 0.1676, 0.6669, 0.5419], ["Ga", 0.3333, 0.0018, 0.5395], ["Ga", 0.1661, 0.1661, 0.5419], ["Ga", 0.3335, 0.4997, 0.5415], ["Ga", 0.4992, 0.8326, 0.5411], ["Ga", 0.4991, 0.3322, 0.5409], ["Ga", 0.6655, 0.6681, 0.5405], ["Ga", 0.8326, 0.9988, 0.5414], ["Ga", 0.6652, 0.1648, 0.5406], ["Ga", 0.8337, 0.4989, 0.5403], ["Ga", 0.0043, 0.836, 0.5418], ["Ga", 0.0006, 0.3334, 0.541], ["N", 0.0, 0.5, 0.5275], ["N", 0.1667, 0.8333, 0.5275], ["N", 0.0, 0.0, 0.5275], ["N", 0.1667, 0.3333, 0.5275], ["N", 0.3333, 0.6667, 0.5275], ["N", 0.3333, 0.1667, 0.5275], ["N", 0.5, 0.5, 0.5275], ["N", 0.6667, 0.8333, 0.5275], ["N", 0.5, 0.0, 0.5275], ["N", 0.6667, 0.3333, 0.5275], ["N", 0.8333, 0.6667, 0.5275], ["N", 0.8333, 0.1667, 0.5275], ["Ga", 0.0, 0.5, 0.4859], ["Ga", 0.1667, 0.8333, 0.4859], ["Ga", 0.0, 0.0, 0.4859], ["Ga", 0.1667, 0.3333, 0.4859], ["Ga", 0.3333, 0.6667, 0.4859], ["Ga", 0.3333, 0.1667, 0.4859], ["Ga", 0.5, 0.5, 0.4859], ["Ga", 0.6667, 0.8333, 0.4859], ["Ga", 0.5, 0.0, 0.4859], ["Ga", 0.6667, 0.3333, 0.4859], ["Ga", 0.8333, 0.6667, 0.4859], ["Ga", 0.8333, 0.1667, 0.4859], ["N", 0.1667, 0.6667, 0.4723], ["N", 0.3333, 1.0, 0.4723], ["N", 0.1667, 0.1667, 0.4723], ["N", 0.3333, 0.5, 0.4723], ["N", 0.5, 0.8333, 0.4723], ["N", 0.5, 0.3333, 0.4723], ["N", 0.6667, 0.6667, 0.4723], ["N", 0.8333, 1.0, 0.4723], ["N", 0.6667, 0.1667, 0.4723], ["N", 0.8333, 0.5, 0.4723], ["N", 0.0, 0.8333, 0.4723], ["N", 1.0, 0.3333, 0.4723], ["Ga", 0.1667, 0.6667, 0.4307], ["Ga", 0.3333, 1.0, 0.4307], ["Ga", 0.1667, 0.1667, 0.4307], ["Ga", 0.3333, 0.5, 0.4307], ["Ga", 0.5, 0.8333, 0.4307], ["Ga", 0.5, 0.3333, 0.4307], ["Ga", 0.6667, 0.6667, 0.4307], ["Ga", 0.8333, 1.0, 0.4307], ["Ga", 0.6667, 0.1667, 0.4307], ["Ga", 0.8333, 0.5, 0.4307], ["Ga", 0.0, 0.8333, 0.4307], ["Ga", 1.0, 0.3333, 0.4307], ["N", 0.0, 0.5, 0.4171], ["N", 0.1667, 0.8333, 0.4171], ["N", 0.0, 0.0, 0.4171], ["N", 0.1667, 0.3333, 0.4171], ["N", 0.3333, 0.6667, 0.4171], ["N", 0.3333, 0.1667, 0.4171], ["N", 0.5, 0.5, 0.4171], ["N", 0.6667, 0.8333, 0.4171], ["N", 0.5, 0.0, 0.4171], ["N", 0.6667, 0.3333, 0.4171], ["N", 0.8333, 0.6667, 0.4171], ["N", 0.8333, 0.1667, 0.4171], ["Ga", 0.0, 0.5, 0.3755], ["Ga", 0.1667, 0.8333, 0.3755], ["Ga", 0.0, 0.0, 0.3755], ["Ga", 0.1667, 0.3333, 0.3755], ["Ga", 0.3333, 0.6667, 0.3755], ["Ga", 0.3333, 0.1667, 0.3755], ["Ga", 0.5, 0.5, 0.3755], ["Ga", 0.6667, 0.8333, 0.3755], ["Ga", 0.5, 0.0, 0.3755], ["Ga", 0.6667, 0.3333, 0.3755], ["Ga", 0.8333, 0.6667, 0.3755], ["Ga", 0.8333, 0.1667, 0.3755], ["N", 0.1667, 0.6667, 0.3619], ["N", 0.3333, 1.0, 0.3619], ["N", 0.1667, 0.1667, 0.3619], ["N", 0.3333, 0.5, 0.3619], ["N", 0.5, 0.8333, 0.3619], ["N", 0.5, 0.3333, 0.3619], ["N", 0.6667, 0.6667, 0.3619], ["N", 0.8333, 1.0, 0.3619], ["N", 0.6667, 0.1667, 0.3619], ["N", 0.8333, 0.5, 0.3619], ["N", 0.0, 0.8333, 0.3619], ["N", 1.0, 0.3333, 0.3619], ["H", 0.3333, 1.0, 0.3403], ["H", 0.1667, 0.1667, 0.3403], ["H", 0.3333, 0.5, 0.3403], ["H", 0.5, 0.8333, 0.3403], ["H", 0.6667, 0.6667, 0.3403], ["H", 0.6667, 0.1667, 0.3403], ["H", 0.8333, 0.5, 0.3403], ["H", 0.0, 0.8333, 0.3403], ["H", 1.0, 0.3333, 0.3403], ["Ga", 0.0027, 0.5034, 0.0004], ["Ga", 0.1685, 0.8409, 0.9967], ["Ga", 0.0007, 0.0044, 0.0019], ["Ga", 0.1691, 0.3363, 0.0079], ["Ga", 0.3339, 0.6704, 0.9942], ["Ga", 0.3403, 0.1753, 0.0001], ["Ga", 0.5036, 0.505, 0.0026], ["Ga", 0.6669, 0.8356, 0.9987], ["Ga", 0.5014, 0.0025, 0.001], ["Ga", 0.6696, 0.3406, 0.9993], ["Ga", 0.8345, 0.673, 0.0015], ["Ga", 0.8314, 0.1686, 0.9992], ["N", 0.1704, 0.672, 0.0116], ["N", 0.3348, 0.0052, 0.0131], ["N", 0.1697, 0.1694, 0.0145], ["N", 0.3337, 0.506, 0.0135], ["N", 0.4986, 0.8315, 0.0128], ["N", 0.5049, 0.3386, 0.0144], ["N", 0.669, 0.6736, 0.0148], ["N", 0.8318, 0.004, 0.0134], ["N", 0.6686, 0.1727, 0.0135], ["N", 0.8367, 0.5056, 0.0136], ["N", 0.0039, 0.8387, 0.0142], ["N", 0.999, 0.3327, 0.0136], ["Ga", 0.1687, 0.6685, 0.0538], ["Ga", 0.333, 0.9998, 0.0547], ["Ga", 0.1672, 0.1652, 0.0564], ["Ga", 0.3353, 0.5038, 0.0558], ["Ga", 0.4996, 0.8321, 0.0544], ["Ga", 0.5011, 0.3335, 0.0556], ["Ga", 0.6679, 0.6687, 0.0557], ["Ga", 0.832, 0.9999, 0.0551], ["Ga", 0.6666, 0.1675, 0.055], ["Ga", 0.8334, 0.5007, 0.0552], ["Ga", 0.0013, 0.8335, 0.0552], ["Ga", 0.9977, 0.3329, 0.056], ["N", 0.0, 0.5, 0.0688], ["N", 0.1667, 0.8333, 0.0688], ["N", 0.0, 0.0, 0.0688], ["N", 0.1667, 0.3333, 0.0688], ["N", 0.3333, 0.6667, 0.0688], ["N", 0.3333, 0.1667, 0.0688], ["N", 0.5, 0.5, 0.0688], ["N", 0.6667, 0.8333, 0.0688], ["N", 0.5, 0.0, 0.0688], ["N", 0.6667, 0.3333, 0.0688], ["N", 0.8333, 0.6667, 0.0688], ["N", 0.8333, 0.1667, 0.0688], ["Ga", 0.0, 0.5, 0.1104], ["Ga", 0.1667, 0.8333, 0.1104], ["Ga", 0.0, 0.0, 0.1104], ["Ga", 0.1667, 0.3333, 0.1104], ["Ga", 0.3333, 0.6667, 0.1104], ["Ga", 0.3333, 0.1667, 0.1104], ["Ga", 0.5, 0.5, 0.1104], ["Ga", 0.6667, 0.8333, 0.1104], ["Ga", 0.5, 0.0, 0.1104], ["Ga", 0.6667, 0.3333, 0.1104], ["Ga", 0.8333, 0.6667, 0.1104], ["Ga", 0.8333, 0.1667, 0.1104], ["N", 0.1667, 0.6667, 0.124], ["N", 0.3333, 1.0, 0.124], ["N", 0.1667, 0.1667, 0.124], ["N", 0.3333, 0.5, 0.124], ["N", 0.5, 0.8333, 0.124], ["N", 0.5, 0.3333, 0.124], ["N", 0.6667, 0.6667, 0.124], ["N", 0.8333, 1.0, 0.124], ["N", 0.6667, 0.1667, 0.124], ["N", 0.8333, 0.5, 0.124], ["N", 0.0, 0.8333, 0.124], ["N", 1.0, 0.3333, 0.124], ["Ga", 0.1667, 0.6667, 0.1656], ["Ga", 0.3333, 1.0, 0.1656], ["Ga", 0.1667, 0.1667, 0.1656], ["Ga", 0.3333, 0.5, 0.1656], ["Ga", 0.5, 0.8333, 0.1656], ["Ga", 0.5, 0.3333, 0.1656], ["Ga", 0.6667, 0.6667, 0.1656], ["Ga", 0.8333, 1.0, 0.1656], ["Ga", 0.6667, 0.1667, 0.1656], ["Ga", 0.8333, 0.5, 0.1656], ["Ga", 0.0, 0.8333, 0.1656], ["Ga", 1.0, 0.3333, 0.1656], ["N", 0.0, 0.5, 0.1792], ["N", 0.1667, 0.8333, 0.1792], ["N", 0.0, 0.0, 0.1792], ["N", 0.1667, 0.3333, 0.1792], ["N", 0.3333, 0.6667, 0.1792], ["N", 0.3333, 0.1667, 0.1792], ["N", 0.5, 0.5, 0.1792], ["N", 0.6667, 0.8333, 0.1792], ["N", 0.5, 0.0, 0.1792], ["N", 0.6667, 0.3333, 0.1792], ["N", 0.8333, 0.6667, 0.1792], ["N", 0.8333, 0.1667, 0.1792], ["Ga", 0.0, 0.5, 0.2208], ["Ga", 0.1667, 0.8333, 0.2208], ["Ga", 0.0, 0.0, 0.2208], ["Ga", 0.1667, 0.3333, 0.2208], ["Ga", 0.3333, 0.6667, 0.2208], ["Ga", 0.3333, 0.1667, 0.2208], ["Ga", 0.5, 0.5, 0.2208], ["Ga", 0.6667, 0.8333, 0.2208], ["Ga", 0.5, 0.0, 0.2208], ["Ga", 0.6667, 0.3333, 0.2208], ["Ga", 0.8333, 0.6667, 0.2208], ["Ga", 0.8333, 0.1667, 0.2208], ["N", 0.1667, 0.6667, 0.2344], ["N", 0.3333, 1.0, 0.2344], ["N", 0.1667, 0.1667, 0.2344], ["N", 0.3333, 0.5, 0.2344], ["N", 0.5, 0.8333, 0.2344], ["N", 0.5, 0.3333, 0.2344], ["N", 0.6667, 0.6667, 0.2344], ["N", 0.8333, 1.0, 0.2344], ["N", 0.6667, 0.1667, 0.2344], ["N", 0.8333, 0.5, 0.2344], ["N", 0.0, 0.8333, 0.2344], ["N", 1.0, 0.3333, 0.2344], ["H", 0.3333, 1.0, 0.2561], ["H", 0.1667, 0.1667, 0.2561], ["H", 0.3333, 0.5, 0.2561], ["H", 0.5, 0.8333, 0.2561], ["H", 0.6667, 0.6667, 0.2561], ["H", 0.6667, 0.1667, 0.2561], ["H", 0.8333, 0.5, 0.2561], ["H", 0.0, 0.8333, 0.2561], ["H", 1.0, 0.3333, 0.2561], ["O", 0.0331, 0.1907, 0.8736], ["O", 0.7654, 0.3692, 0.7589], ["Ho", 0.7845, 0.7282, 0.8124], ["O", 0.6681, 0.4495, 0.8958], ["N", 0.1381, 0.8272, 0.6865], ["Ho", 0.7166, 0.6505, 0.7254], ["Al", 0.5672, 0.1046, 0.896], ["O", 0.4619, 0.2122, 0.853], ["N", 0.7901, 0.6282, 0.6816], ["O", 0.7254, 0.88, 0.7895], ["Ho", 0.1842, 0.0527, 0.9365], ["N", 0.6919, 0.319, 0.6329], ["O", 0.1387, 0.5504, 0.8311], ["N", 0.2907, 0.3497, 0.8399], ["Al", 0.7328, 0.9133, 0.7124], ["Ho", 0.5125, 0.3796, 0.9325], ["Al", 0.2187, 0.3131, 0.876], ["Al", 0.2587, 0.2602, 0.6595], ["O", 0.8066, 0.1699, 0.9582], ["O", 0.9395, 0.9705, 0.6378], ["O", 0.8463, 0.1708, 0.6345], ["O", 0.5175, 0.9936, 0.9624], ["O", 0.21, 0.4637, 0.8848], ["O", 0.5823, 0.9569, 0.9108], ["O", 0.5667, 0.5121, 0.6323], ["N", 0.2946, 0.1019, 0.8061], ["Al", 0.9892, 0.8859, 0.7554], ["N", 0.8849, 0.8908, 0.7224], ["Ho", 0.679, 0.2643, 0.8303], ["N", 0.5769, 0.7378, 0.7077], ["Ho", 0.1989, 0.6985, 0.7933], ["N", 0.9569, 0.956, 0.8227], ["Ho", 0.5348, 0.6357, 0.6626], ["O", 0.8283, 0.0407, 0.6861], ["Al", 0.1758, 0.4925, 0.6515], ["N", 0.6315, 0.8592, 0.6381], ["Ho", 0.3708, 0.5866, 0.8379], ["O", 0.7171, 0.2412, 0.9118], ["O", 0.3744, 0.6602, 0.7939], ["Ho", 0.6751, 0.1997, 0.7189], ["O", 0.685, 0.3598, 0.9598], ["Al", 0.3367, 0.1435, 0.8802], ["O", 0.1615, 0.7077, 0.9041], ["Ho", 0.985, 0.6886, 0.9336], ["Al", 0.4478, 0.833, 0.6455], ["Al", 0.5127, 0.6626, 0.945], ["N", 0.3144, 0.7462, 0.735], ["Ho", 0.0194, 0.1485, 0.7247], ["N", 0.867, 0.6916, 0.7674], ["O", 0.3157, 0.1687, 0.637], ["Ho", 0.618, 0.3968, 0.6656], ["O", 0.5148, 0.5244, 0.9644], ["O", 0.9467, 0.8638, 0.9161], ["Ho", 0.5279, 0.8438, 0.7738], ["Ho", 0.6685, 0.6381, 0.878], ["O", 0.0232, 0.4959, 0.7734], ["O", 0.8626, 0.4046, 0.8567], ["O", 0.4046, 0.3945, 0.6792], ["O", 0.8386, 0.7035, 0.9625], ["Al", 0.3306, 0.0337, 0.7741], ["O", 0.4565, 0.9016, 0.6801], ["N", 0.1728, 0.9154, 0.7518], ["O", 0.7247, 0.8664, 0.8758], ["Ho", 0.3724, 0.2766, 0.7206], ["Al", 0.6632, 0.0001, 0.9457], ["Ho", 0.3474, 0.8657, 0.9311], ["Al", 0.7876, 0.3936, 0.8905], ["Al", 0.8193, 0.3354, 0.9441], ["O", 0.5667, 0.4374, 0.7397], ["N", 0.1531, 0.8131, 0.8257], ["N", 0.679, 0.8437, 0.956], ["N", 0.8735, 0.2043, 0.8026], ["O", 0.1685, 0.1329, 0.6874], ["N", 0.5781, 0.364, 0.8056], ["Ho", 0.0518, 0.6582, 0.8588], ["Al", 0.1335, 0.9759, 0.8243], ["O", 0.1773, 0.338, 0.6387], ["O", 0.0195, 0.6133, 0.7271], ["O", 0.9868, 0.4697, 0.9618], ["N", 0.3456, 0.6621, 0.9531], ["O", 0.2172, 0.3364, 0.7334], ["Ho", 0.0209, 0.3261, 0.8399], ["Al", 0.8959, 0.3104, 0.7717], ["O", 0.5217, 0.5863, 0.913], ["N", 0.3424, 0.6398, 0.6395], ["O", 0.5, 0.1978, 0.6936], ["O", 0.5902, 0.633, 0.8367], ["Al", 0.4651, 0.8211, 0.7116], ["N", 0.17, 0.858, 0.9566], ["Ho", 0.9754, 0.5867, 0.6817], ["O", 0.9086, 0.2575, 0.7371], ["Al", 0.3972, 0.277, 0.8231], ["O", 0.9252, 0.4739, 0.9144], ["O", 0.9981, 0.0503, 0.7665], ["O", 0.1801, 0.0178, 0.8634], ["Al", 0.8033, 0.0067, 0.6492], ["O", 0.4121, 0.9375, 0.7909], ["O", 0.2945, 0.2515, 0.9019], ["Al", 0.1793, 0.7991, 0.7246], ["Ho", 0.1701, 0.5067, 0.7312], ["Ho", 0.9496, 0.9643, 0.8709], ["O", 0.624, 0.978, 0.7298], ["Ho", 0.9758, 0.8876, 0.6795], ["Al", 0.8911, 0.0376, 0.7966], ["O", 0.3421, 0.2122, 0.962], ["N", 0.3925, 0.0668, 0.9076], ["O", 0.0061, 0.4726, 0.6376], ["O", 0.474, 0.1724, 0.7531], ["Al", 0.8329, 0.3121, 0.6485], ["Al", 0.5977, 0.9135, 0.8719], ["Al", 0.8526, 0.8593, 0.9479], ["Ho", 0.3823, 0.967, 0.8378], ["Al", 0.5887, 0.3446, 0.7686], ["O", 0.4309, 0.7976, 0.8573], ["Al", 0.9114, 0.5587, 0.7582], ["Ho", 0.1568, 0.5224, 0.9231], ["N", 0.6098, 0.0787, 0.859], ["Ho", 0.3357, 0.0131, 0.668], ["O", 0.8762, 0.7057, 0.858], ["O", 0.807, 0.3453, 0.6845], ["O", 0.9947, 0.0142, 0.9626], ["O", 0.1337, 0.4983, 0.6868], ["N", 0.3591, 0.9139, 0.6272]]}, "structure_after_r2scan": {"lattice_angstrom": [[9.567, 5.524, 0.0], [-9.567, 5.524, 0.0], [0.0, 0.0, 47.049]], "sites_fractional": [["Ga", 0.9992, 0.4978, 0.5969], ["Ga", 0.2005, 0.8431, 0.5987], ["Ga", 0.9922, 0.9931, 0.5993], ["Ga", 0.1663, 0.3287, 0.5976], ["Ga", 0.3352, 0.6572, 0.5986], ["Ga", 0.3317, 0.1674, 0.5973], ["Ga", 0.5084, 0.4979, 0.5964], ["Ga", 0.6579, 0.8346, 0.5984], ["Ga", 0.4864, 0.9952, 0.5952], ["Ga", 0.6633, 0.3262, 0.5963], ["Ga", 0.8344, 0.6665, 0.5912], ["Ga", 0.8297, 0.1635, 0.5945], ["N", 0.1686, 0.6628, 0.5845], ["N", 0.3316, 0.0108, 0.5793], ["N", 0.1592, 0.1606, 0.5846], ["N", 0.3354, 0.4924, 0.5835], ["N", 0.4927, 0.827, 0.582], ["N", 0.4991, 0.3299, 0.5823], ["N", 0.6702, 0.6729, 0.5826], ["N", 0.8305, 0.9958, 0.583], ["N", 0.661, 0.1568, 0.5818], ["N", 0.8353, 0.4999, 0.5825], ["N", 0.011, 0.833, 0.5868], ["N", 0.0011, 0.3325, 0.5833], ["Ga", 0.1677, 0.6667, 0.5422], ["Ga", 0.3335, 0.0019, 0.5397], ["Ga", 0.166, 0.1659, 0.5423], ["Ga", 0.3336, 0.4994, 0.5419], ["Ga", 0.499, 0.8324, 0.5414], ["Ga", 0.4992, 0.3321, 0.5413], ["Ga", 0.6657, 0.6681, 0.5409], ["Ga", 0.8324, 0.9987, 0.5417], ["Ga", 0.665, 0.1645, 0.541], ["Ga", 0.8337, 0.4988, 0.5407], ["Ga", 0.0042, 0.8356, 0.5422], ["Ga", 0.0009, 0.3334, 0.5414], ["N", 0.0, 0.5, 0.5275], ["N", 0.1667, 0.8333, 0.5275], ["N", 0.0, 0.0, 0.5275], ["N", 0.1667, 0.3333, 0.5275], ["N", 0.3333, 0.6667, 0.5275], ["N", 0.3333, 0.1667, 0.5275], ["N", 0.5, 0.5, 0.5275], ["N", 0.6667, 0.8333, 0.5275], ["N", 0.5, 0.0, 0.5275], ["N", 0.6667, 0.3333, 0.5275], ["N", 0.8333, 0.6667, 0.5275], ["N", 0.8333, 0.1667, 0.5275], ["Ga", 0.0, 0.5, 0.4859], ["Ga", 0.1667, 0.8333, 0.4859], ["Ga", 0.0, 0.0, 0.4859], ["Ga", 0.1667, 0.3333, 0.4859], ["Ga", 0.3333, 0.6667, 0.4859], ["Ga", 0.3333, 0.1667, 0.4859], ["Ga", 0.5, 0.5, 0.4859], ["Ga", 0.6667, 0.8333, 0.4859], ["Ga", 0.5, 0.0, 0.4859], ["Ga", 0.6667, 0.3333, 0.4859], ["Ga", 0.8333, 0.6667, 0.4859], ["Ga", 0.8333, 0.1667, 0.4859], ["N", 0.1667, 0.6667, 0.4723], ["N", 0.3333, 1.0, 0.4723], ["N", 0.1667, 0.1667, 0.4723], ["N", 0.3333, 0.5, 0.4723], ["N", 0.5, 0.8333, 0.4723], ["N", 0.5, 0.3333, 0.4723], ["N", 0.6667, 0.6667, 0.4723], ["N", 0.8333, 1.0, 0.4723], ["N", 0.6667, 0.1667, 0.4723], ["N", 0.8333, 0.5, 0.4723], ["N", 0.0, 0.8333, 0.4723], ["N", 1.0, 0.3333, 0.4723], ["Ga", 0.1667, 0.6667, 0.4307], ["Ga", 0.3333, 1.0, 0.4307], ["Ga", 0.1667, 0.1667, 0.4307], ["Ga", 0.3333, 0.5, 0.4307], ["Ga", 0.5, 0.8333, 0.4307], ["Ga", 0.5, 0.3333, 0.4307], ["Ga", 0.6667, 0.6667, 0.4307], ["Ga", 0.8333, 1.0, 0.4307], ["Ga", 0.6667, 0.1667, 0.4307], ["Ga", 0.8333, 0.5, 0.4307], ["Ga", 0.0, 0.8333, 0.4307], ["Ga", 1.0, 0.3333, 0.4307], ["N", 0.0, 0.5, 0.4171], ["N", 0.1667, 0.8333, 0.4171], ["N", 0.0, 0.0, 0.4171], ["N", 0.1667, 0.3333, 0.4171], ["N", 0.3333, 0.6667, 0.4171], ["N", 0.3333, 0.1667, 0.4171], ["N", 0.5, 0.5, 0.4171], ["N", 0.6667, 0.8333, 0.4171], ["N", 0.5, 0.0, 0.4171], ["N", 0.6667, 0.3333, 0.4171], ["N", 0.8333, 0.6667, 0.4171], ["N", 0.8333, 0.1667, 0.4171], ["Ga", 0.0, 0.5, 0.3755], ["Ga", 0.1667, 0.8333, 0.3755], ["Ga", 0.0, 0.0, 0.3755], ["Ga", 0.1667, 0.3333, 0.3755], ["Ga", 0.3333, 0.6667, 0.3755], ["Ga", 0.3333, 0.1667, 0.3755], ["Ga", 0.5, 0.5, 0.3755], ["Ga", 0.6667, 0.8333, 0.3755], ["Ga", 0.5, 0.0, 0.3755], ["Ga", 0.6667, 0.3333, 0.3755], ["Ga", 0.8333, 0.6667, 0.3755], ["Ga", 0.8333, 0.1667, 0.3755], ["N", 0.1667, 0.6667, 0.3619], ["N", 0.3333, 1.0, 0.3619], ["N", 0.1667, 0.1667, 0.3619], ["N", 0.3333, 0.5, 0.3619], ["N", 0.5, 0.8333, 0.3619], ["N", 0.5, 0.3333, 0.3619], ["N", 0.6667, 0.6667, 0.3619], ["N", 0.8333, 1.0, 0.3619], ["N", 0.6667, 0.1667, 0.3619], ["N", 0.8333, 0.5, 0.3619], ["N", 0.0, 0.8333, 0.3619], ["N", 1.0, 0.3333, 0.3619], ["H", 0.3333, 1.0, 0.3403], ["H", 0.1667, 0.1667, 0.3403], ["H", 0.3333, 0.5, 0.3403], ["H", 0.5, 0.8333, 0.3403], ["H", 0.6667, 0.6667, 0.3403], ["H", 0.6667, 0.1667, 0.3403], ["H", 0.8333, 0.5, 0.3403], ["H", 0.0, 0.8333, 0.3403], ["H", 1.0, 0.3333, 0.3403], ["Ga", 0.001, 0.5019, 0.9998], ["Ga", 0.1673, 0.8392, 0.9961], ["Ga", 0.0004, 0.0034, 0.0012], ["Ga", 0.1684, 0.3352, 0.0073], ["Ga", 0.3325, 0.6684, 0.9939], ["Ga", 0.3389, 0.1737, 0.9995], ["Ga", 0.5025, 0.5032, 0.0023], ["Ga", 0.6661, 0.8338, 0.9984], ["Ga", 0.5003, 0.0008, 0.0007], ["Ga", 0.668, 0.339, 0.9991], ["Ga", 0.834, 0.6718, 0.0013], ["Ga", 0.8298, 0.1667, 0.9988], ["N", 0.169, 0.6701, 0.0114], ["N", 0.3342, 0.004, 0.0128], ["N", 0.1688, 0.1684, 0.0142], ["N", 0.3331, 0.5045, 0.0136], ["N", 0.4983, 0.8303, 0.0128], ["N", 0.5033, 0.3368, 0.0143], ["N", 0.6684, 0.672, 0.0147], ["N", 0.8315, 0.0029, 0.0132], ["N", 0.6678, 0.1715, 0.0134], ["N", 0.8356, 0.5042, 0.0135], ["N", 0.0034, 0.8382, 0.014], ["N", 0.9979, 0.3314, 0.0133], ["Ga", 0.1685, 0.6685, 0.0534], ["Ga", 0.3329, 0.9998, 0.0543], ["Ga", 0.1671, 0.1651, 0.056], ["Ga", 0.3351, 0.5036, 0.0555], ["Ga", 0.4995, 0.832, 0.0541], ["Ga", 0.5009, 0.3333, 0.0553], ["Ga", 0.6678, 0.6686, 0.0555], ["Ga", 0.8321, 0.9999, 0.0547], ["Ga", 0.6664, 0.1673, 0.0548], ["Ga", 0.8333, 0.5006, 0.0549], ["Ga", 0.0014, 0.8336, 0.0549], ["Ga", 0.9975, 0.3328, 0.0557], ["N", 0.0, 0.5, 0.0688], ["N", 0.1667, 0.8333, 0.0688], ["N", 0.0, 0.0, 0.0688], ["N", 0.1667, 0.3333, 0.0688], ["N", 0.3333, 0.6667, 0.0688], ["N", 0.3333, 0.1667, 0.0688], ["N", 0.5, 0.5, 0.0688], ["N", 0.6667, 0.8333, 0.0688], ["N", 0.5, 0.0, 0.0688], ["N", 0.6667, 0.3333, 0.0688], ["N", 0.8333, 0.6667, 0.0688], ["N", 0.8333, 0.1667, 0.0688], ["Ga", 0.0, 0.5, 0.1104], ["Ga", 0.1667, 0.8333, 0.1104], ["Ga", 0.0, 0.0, 0.1104], ["Ga", 0.1667, 0.3333, 0.1104], ["Ga", 0.3333, 0.6667, 0.1104], ["Ga", 0.3333, 0.1667, 0.1104], ["Ga", 0.5, 0.5, 0.1104], ["Ga", 0.6667, 0.8333, 0.1104], ["Ga", 0.5, 0.0, 0.1104], ["Ga", 0.6667, 0.3333, 0.1104], ["Ga", 0.8333, 0.6667, 0.1104], ["Ga", 0.8333, 0.1667, 0.1104], ["N", 0.1667, 0.6667, 0.124], ["N", 0.3333, 1.0, 0.124], ["N", 0.1667, 0.1667, 0.124], ["N", 0.3333, 0.5, 0.124], ["N", 0.5, 0.8333, 0.124], ["N", 0.5, 0.3333, 0.124], ["N", 0.6667, 0.6667, 0.124], ["N", 0.8333, 1.0, 0.124], ["N", 0.6667, 0.1667, 0.124], ["N", 0.8333, 0.5, 0.124], ["N", 0.0, 0.8333, 0.124], ["N", 1.0, 0.3333, 0.124], ["Ga", 0.1667, 0.6667, 0.1656], ["Ga", 0.3333, 1.0, 0.1656], ["Ga", 0.1667, 0.1667, 0.1656], ["Ga", 0.3333, 0.5, 0.1656], ["Ga", 0.5, 0.8333, 0.1656], ["Ga", 0.5, 0.3333, 0.1656], ["Ga", 0.6667, 0.6667, 0.1656], ["Ga", 0.8333, 1.0, 0.1656], ["Ga", 0.6667, 0.1667, 0.1656], ["Ga", 0.8333, 0.5, 0.1656], ["Ga", 0.0, 0.8333, 0.1656], ["Ga", 1.0, 0.3333, 0.1656], ["N", 0.0, 0.5, 0.1792], ["N", 0.1667, 0.8333, 0.1792], ["N", 0.0, 0.0, 0.1792], ["N", 0.1667, 0.3333, 0.1792], ["N", 0.3333, 0.6667, 0.1792], ["N", 0.3333, 0.1667, 0.1792], ["N", 0.5, 0.5, 0.1792], ["N", 0.6667, 0.8333, 0.1792], ["N", 0.5, 0.0, 0.1792], ["N", 0.6667, 0.3333, 0.1792], ["N", 0.8333, 0.6667, 0.1792], ["N", 0.8333, 0.1667, 0.1792], ["Ga", 0.0, 0.5, 0.2208], ["Ga", 0.1667, 0.8333, 0.2208], ["Ga", 0.0, 0.0, 0.2208], ["Ga", 0.1667, 0.3333, 0.2208], ["Ga", 0.3333, 0.6667, 0.2208], ["Ga", 0.3333, 0.1667, 0.2208], ["Ga", 0.5, 0.5, 0.2208], ["Ga", 0.6667, 0.8333, 0.2208], ["Ga", 0.5, 0.0, 0.2208], ["Ga", 0.6667, 0.3333, 0.2208], ["Ga", 0.8333, 0.6667, 0.2208], ["Ga", 0.8333, 0.1667, 0.2208], ["N", 0.1667, 0.6667, 0.2344], ["N", 0.3333, 1.0, 0.2344], ["N", 0.1667, 0.1667, 0.2344], ["N", 0.3333, 0.5, 0.2344], ["N", 0.5, 0.8333, 0.2344], ["N", 0.5, 0.3333, 0.2344], ["N", 0.6667, 0.6667, 0.2344], ["N", 0.8333, 1.0, 0.2344], ["N", 0.6667, 0.1667, 0.2344], ["N", 0.8333, 0.5, 0.2344], ["N", 0.0, 0.8333, 0.2344], ["N", 1.0, 0.3333, 0.2344], ["H", 0.3333, 1.0, 0.2561], ["H", 0.1667, 0.1667, 0.2561], ["H", 0.3333, 0.5, 0.2561], ["H", 0.5, 0.8333, 0.2561], ["H", 0.6667, 0.6667, 0.2561], ["H", 0.6667, 0.1667, 0.2561], ["H", 0.8333, 0.5, 0.2561], ["H", 0.0, 0.8333, 0.2561], ["H", 1.0, 0.3333, 0.2561], ["O", 0.0312, 0.1814, 0.8729], ["O", 0.7635, 0.3664, 0.7582], ["Ho", 0.782, 0.7259, 0.8121], ["O", 0.6644, 0.4472, 0.8962], ["N", 0.1366, 0.8233, 0.6864], ["Ho", 0.7148, 0.6488, 0.7256], ["Al", 0.5621, 0.096, 0.8956], ["O", 0.4608, 0.1991, 0.853], ["N", 0.7887, 0.6225, 0.6827], ["O", 0.7199, 0.8752, 0.7897], ["Ho", 0.1847, 0.0462, 0.9354], ["N", 0.6918, 0.3192, 0.6336], ["O", 0.134, 0.5427, 0.8314], ["N", 0.2996, 0.3472, 0.8412], ["Al", 0.7318, 0.9113, 0.7125], ["Ho", 0.5078, 0.3768, 0.9317], ["Al", 0.2166, 0.3062, 0.876], ["Al", 0.2588, 0.257, 0.6601], ["O", 0.8016, 0.1656, 0.9582], ["O", 0.938, 0.9664, 0.6379], ["O", 0.8429, 0.167, 0.6348], ["O", 0.5129, 0.9866, 0.9623], ["O", 0.1965, 0.4507, 0.885], ["O", 0.5776, 0.9492, 0.9108], ["O", 0.5672, 0.5111, 0.633], ["N", 0.2922, 0.0954, 0.8065], ["Al", 0.9872, 0.8824, 0.7553], ["N", 0.8835, 0.8878, 0.7223], ["Ho", 0.6783, 0.2507, 0.8296], ["N", 0.5756, 0.7356, 0.7076], ["Ho", 0.1955, 0.6891, 0.7945], ["N", 0.9539, 0.9506, 0.8226], ["Ho", 0.5293, 0.6304, 0.6633], ["O", 0.8288, 0.0376, 0.6862], ["Al", 0.1738, 0.4896, 0.6523], ["N", 0.6294, 0.8556, 0.6383], ["Ho", 0.37, 0.579, 0.8372], ["O", 0.7087, 0.236, 0.9118], ["O", 0.3714, 0.6536, 0.7941], ["Ho", 0.6717, 0.1983, 0.72], ["O", 0.6803, 0.3568, 0.9597], ["Al", 0.3337, 0.1358, 0.8798], ["O", 0.158, 0.7015, 0.9041], ["Ho", 0.9812, 0.6835, 0.9327], ["Al", 0.4463, 0.8307, 0.6462], ["Al", 0.5089, 0.6566, 0.9445], ["N", 0.3131, 0.742, 0.7352], ["Ho", 0.0186, 0.1464, 0.7254], ["N", 0.8645, 0.689, 0.7672], ["O", 0.3163, 0.1669, 0.6372], ["Ho", 0.618, 0.3959, 0.6666], ["O", 0.5119, 0.5196, 0.9642], ["O", 0.9447, 0.8556, 0.9158], ["Ho", 0.5218, 0.8365, 0.7737], ["Ho", 0.6652, 0.6327, 0.8772], ["O", 0.0208, 0.4938, 0.7735], ["O", 0.8547, 0.3943, 0.8564], ["O", 0.4044, 0.3921, 0.6796], ["O", 0.8398, 0.7008, 0.9626], ["Al", 0.3288, 0.0298, 0.7743], ["O", 0.4536, 0.8997, 0.6805], ["N", 0.1719, 0.9153, 0.7514], ["O", 0.7225, 0.8589, 0.8764], ["Ho", 0.3718, 0.2736, 0.7212], ["Al", 0.659, 0.9947, 0.9455], ["Ho", 0.3437, 0.8581, 0.9306], ["Al", 0.7803, 0.3881, 0.8901], ["Al", 0.8134, 0.331, 0.9437], ["O", 0.564, 0.4353, 0.7403], ["N", 0.1504, 0.8064, 0.8262], ["N", 0.6774, 0.8392, 0.956], ["N", 0.8681, 0.2017, 0.8035], ["O", 0.1685, 0.129, 0.6875], ["N", 0.5795, 0.356, 0.8062], ["Ho", 0.0478, 0.6521, 0.8587], ["Al", 0.1311, 0.9693, 0.8245], ["O", 0.1777, 0.3359, 0.6392], ["O", 0.0195, 0.6102, 0.7273], ["O", 0.9812, 0.4662, 0.9613], ["N", 0.3405, 0.654, 0.953], ["O", 0.2162, 0.334, 0.7331], ["Ho", 0.0134, 0.321, 0.8415], ["Al", 0.8937, 0.308, 0.7721], ["O", 0.5188, 0.5802, 0.9127], ["N", 0.3411, 0.6374, 0.6399], ["O", 0.4977, 0.1954, 0.6939], ["O", 0.5887, 0.6313, 0.8363], ["Al", 0.4645, 0.8197, 0.7119], ["N", 0.1682, 0.8514, 0.9561], ["Ho", 0.9745, 0.5844, 0.6825], ["O", 0.91, 0.2556, 0.7377], ["Al", 0.3999, 0.2707, 0.8235], ["O", 0.9204, 0.4686, 0.9137], ["O", 0.9928, 0.0468, 0.7665], ["O", 0.1747, 0.0113, 0.8638], ["Al", 0.8026, 0.0029, 0.6496], ["O", 0.4098, 0.9316, 0.7911], ["O", 0.2946, 0.2456, 0.902], ["Al", 0.1792, 0.7967, 0.7247], ["Ho", 0.1664, 0.5031, 0.732], ["Ho", 0.9468, 0.9568, 0.8705], ["O", 0.6221, 0.976, 0.7298], ["Ho", 0.9763, 0.8863, 0.6804], ["Al", 0.8862, 0.0323, 0.7968], ["O", 0.3372, 0.2057, 0.9613], ["N", 0.3857, 0.0547, 0.9071], ["O", 0.0054, 0.4697, 0.638], ["O", 0.4734, 0.1702, 0.7533], ["Al", 0.8309, 0.3089, 0.6494], ["Al", 0.5936, 0.9039, 0.8719], ["Al", 0.8523, 0.8552, 0.9474], ["Ho", 0.3803, 0.9591, 0.8378], ["Al", 0.588, 0.3423, 0.769], ["O", 0.4272, 0.7877, 0.8572], ["Al", 0.9092, 0.5562, 0.758], ["Ho", 0.1506, 0.5183, 0.9225], ["N", 0.608, 0.069, 0.8591], ["Ho", 0.3345, 0.0104, 0.6687], ["O", 0.8725, 0.6988, 0.8579], ["O", 0.8044, 0.341, 0.6853], ["O", 0.9962, 0.01, 0.962], ["O", 0.1322, 0.4945, 0.6875], ["N", 0.3596, 0.9134, 0.6275]]}, "definitions": "The barrier for holes is the channel's valence edge less the insulator's, and that for electrons is the insulator's conduction edge less the channel's. By our own rule, the glass's valence edge passes over one filled level for every 20 anions, which in oxides usually puts it 0.2 to 0.7 eV under the highest, and with nitrogen can put it further. Its conduction edge passes over up to as many empty levels that are spread over fewer than ten atoms.", "run_times": ["r²SCAN and HSE06 on the channel's crystal in our DFT code (4 atoms): 11 s on 16 vCPUs (Intel Xeon).", "melt, quench and vibrations of the glass with PET-MAD, 6 runs (115 atoms): 997 to 1,130 s each on 4 vCPUs (Intel Xeon).", "r²SCAN relaxation of the glass in our DFT code, 6 runs (115 atoms): 181 to 377 s each on 16 vCPUs (AMD EPYC).", "levels of the glass in our DFT code, once with HSE06 and twice with dielectric-dependent PBE0, 6 runs (115 atoms): 211 to 402 s each on 16 vCPUs (AMD EPYC).", "melt and quench of the insulator on the channel with PET-MAD, 10 runs (291 atoms): 711 to 1,648 s each on 16 vCPUs (AMD EPYC, Intel Xeon).", "r²SCAN relaxation of the stack in our DFT code, 10 runs (381 atoms): 417 to 1,278 s each on 16 vCPUs (AMD EPYC, Intel Xeon)."]}